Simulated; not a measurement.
{"formula": "P3N5", "space_group": "C2/c", "property": "point defect", "of": {"defect": "O on N's site", "site": ["N", "8f", 0.1315, 0.3612, 0.1914]}, "method": {"name": "HSE06 supercell at one k-point, with the atoms held where r²SCAN left them after a search in PBEsol, and corrected for its size", "program": "VASP 6.6.1, with our DFT code for the band gap and the permittivities, and pydefect 0.10.1 for the correction", "known_error": "Twenty donors' levels were 0.13 eV from measured ones on average, but the eight deeper than 0.1 eV were 0.3 off and the worst 1.2."}, "notes": ["Charges from +1 to −1 were calculated, in a supercell of 80 atoms whose images lie 9.7 Å apart. There, at one mean-value k-point, away from Γ, VASP relaxed ten defect structures with PBEsol, and then, with r²SCAN, the best at each charge that the defect held. A relaxation stops, often at its first step in the second functional, once it is predicted to gain under 4 meV more in the first or 8 meV in the second, and that gain is counted. One that runs out of steps may have up to 50 meV left. The size correction (after Kumagai and Oba) uses a static permittivity of 7.7 to 8.7 by axis. Of three sites it is on the one that is lowest at a charge of +1, by 0.23 and 1.04 eV in PBEsol. Its other charges were started only there, and on another site its levels may differ. Of the five sites that N has, only three were calculated.", "Only the nearest neighbours are listed, so longer bonds may be left out.", "The remaining notes are on the crystal's structure and ground state.", "A measured crystal that otherwise matches it is reported with a distortion to a lower symmetry, which the calculated one lacks.", "The gap in r²SCAN is typically 20 to 30% too narrow, by our tests."], "caution": "Some of these results are doubtful; see the notes after them.", "structure": {"cell": {"a": 8.132, "b": 5.862, "c": 9.183, "beta": 115.73}, "sites": [["P", "4e", 0, 0.4825, 0.25], ["P", "8f", 0.134, 0.2041, 0.0551], ["N", "4a", 0, 0, 0], ["N", "8f", 0.1315, 0.3612, 0.1914], ["N", "8f", 0.1448, 0.3554, 0.9001]], "relaxed_in": "r²SCAN", "starting_structure": "a measured one from the Crystallography Open Database"}, "values": {"host_band_gap_eV": 5.06, "stable_charges": [1, -1], "transition_levels": [{"charges": "+1/-1", "above_valence_band_eV": 3.17, "below_conduction_band_eV": 1.89}]}, "ground_state": {"method": "r²SCAN", "program": "our DFT code", "energy_above_hull_meV_per_atom": 0, "magnetic_order": "none"}, "notes_on_the_results": {"notes": ["VASP then ran HSE06 on three of the defect's structures and on the perfect cell, with the atoms held. Those are the states that were stable in r²SCAN or might become so, and the hybrid hasn't tested any other charge. The valence-band top is the perfect cell's highest level, moved by r²SCAN's step from its k-point to the true top, and the gap of 5.1 eV is HSE06's by our DFT code.", "As the Fermi level rises through the gap, the defect's charge goes from +1 to −1. (+1/−1) lies 3.17 eV above the valence-band top and 1.89 eV below the conduction-band bottom. It takes more than one electron at once (negative U), and there the charge 0 lies 0.44 eV higher.", "Counting from the valence-band top, the study from r²SCAN's energies, in the same gap, has (+1/−1) at 3.12 eV.", "At a charge of +1, it has 2 P at 1.60 Å, where N had 2 P at 1.56 Å. At a charge of −1, it has 1 P at 1.50 Å, where N had 2 P at 1.56 Å (of which 1 P is now 2.41 Å away), and lies 0.7 Å off the site, and one N atom has moved 0.8 Å away from the defect's site.", "HSE06 often makes so wide a gap too narrow, by a few tenths of an eV or, in the widest, by over 2 eV, so levels may lie further from one edge or both than is given, and one just inside the true gap may be missed.", "The remaining notes are on the crystal's structure and ground state.", "The crystal's relaxation began in space group Cc with 16 atoms in the primitive cell, and ended within 0.03 Å of the higher symmetry of space group C2/c."]}, "run_times": {"this_property": ["Our DFT code, r²SCAN single point (16 atoms, 50 k-points): 17 s on 4 vCPUs (Intel Xeon).", "Our DFT code, r²SCAN single point (16 atoms, 192 k-points): 9 s on 16 vCPUs (AMD EPYC).", "Our DFT code, HSE06 single point with band energies (16 atoms, 30 k-points, bands at 2 k-points): 54 s on 16 vCPUs (AMD EPYC).", "Our DFT code, r²SCAN single point with band energies (16 atoms, 120 k-points, bands at 4 k-points): 15 s on 4 vCPUs (AMD EPYC).", "Our DFT code, r²SCAN DFPT Γ-point phonons, permittivity and Born charges with their ground state (16 atoms, 50 k-points, further k-points of its own for the field's response): 37 s on 16 vCPUs (AMD EPYC).", "pydefect, finite-size charge corrections, 11 runs: 2 to 3 s each on 4 vCPUs (AMD EPYC), summing to 30 s.", "Its runs, timed or not, include those on the perfect crystal, and the semilocal search for the defect's structures."]}}